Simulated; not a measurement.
{"formula": "BaPuO3", "space_group": "Pnma", "property": "orbital make-up of the electronic states", "method": {"name": "r²SCAN+U (U = 1 eV on Pu), with Löwdin's projections of the states", "program": "dft", "known_error": "We haven't tested it with a U on an f shell, and without a U another choice of orbitals often changes a share by 10 to 60% of itself, and typically moves a centre by 0.1 eV, or by 0.3 for an early metal's d and 0.7 for a metal's p."}, "notes": ["The DFT code projects the states on free atoms' orbitals, made orthogonal by Löwdin's method, and our own script averages over energy, so counts and shares are approximate.", "A shell's centre is the mean energy of the middle 80% of its filled states, over all its element's atoms, and its marks are the means around their 10% and 90% points. Its count includes its share of the bonds, so a formally empty shell has one too.", "What a shell has below the lowest energy that is counted, as in the 2s bands of N, O and F, is left out, so its count can be short.", "Energies are from the valence-band top, and states are counted down to −12 eV, or −17 for Ba 5p. A shell may have gaps between its marks, so its centre is a mean and needn't be a level. Weight in a distant band can pull a mark far out, and the centre too.", "The U lowers the filled states of the shell that it acts on and raises the empty ones, so these figures depend on its size.", "In reality the 5f states of Pu are much changed by spin–orbit coupling and by correlation, which are left out, so their figures are only a rough guide.", "The shares of the highest filled and the lowest empty state are means over any states that are degenerate with them. Those within 0.3 eV can differ, since a flatter band nearby can outweigh that state.", "The rest of the states lies in shells that aren't named, such as most elements' outer s, or in no orbital, as between the atoms. Most metals' empty p shells aren't projected on, so their neighbours' counts and shares take in part of that weight.", "The empty d shell of Ba is projected on for the shares, and not for the counts.", "The d shells of Ba and Pu are wide enough to take in part of the neighbours' states, so their weight in the filled states can be too high.", "These states are calculated without spin–orbit coupling, which would split Ba 5p.", "The remaining notes are on the crystal's structure and ground state.", "With spin–orbit coupling a gap in r²SCAN+U is usually too narrow, so it needn't be nearer the real one than the gap without.", "r²SCAN+U can choose the wrong magnetic order, or give one to a crystal that really has none."], "caution": "The crystal's structure or ground state is in some doubt; see the notes after the results.", "structure": {"cell": {"a": 6.189, "b": 8.769, "c": 6.232}, "sites": [["Ba", "4c", 0.0154, 0.25, 0.4897], ["Pu", "4a", 0, 0, 0], ["O", "4c", 0.4872, 0.25, 0.5738], ["O", "8d", 0.2327, 0.5443, 0.7326]], "relaxed_in": "r²SCAN+U (U = 1 eV on Pu)", "starting_structure": "a measured one from the Crystallography Open Database"}, "values": {"filled_shells": {"Ba 5p": {"electrons_per_atom": 5.9, "centre_eV": -12.09, "lower_mark_eV": -12.3, "upper_mark_eV": -11.3}, "Pu 6d": {"electrons_per_atom": 1.5, "centre_eV": -3.63, "lower_mark_eV": -4.4, "upper_mark_eV": -2.5}, "Pu 5f": {"electrons_per_atom": 4.8, "centre_eV": -1.54, "lower_mark_eV": -3.3, "upper_mark_eV": -0.4}, "O 2p": {"electrons_per_atom": 4.9, "centre_eV": -2.9, "lower_mark_eV": -4.1, "upper_mark_eV": -1.6}}, "shares_within_0.3_eV_of_the_valence_band_top_percent": {"Pu 5f": 67, "O 2p": 28, "Ba 5d": 1, "Pu 6d": 1, "the rest": 3}, "shares_within_0.3_eV_of_the_conduction_band_bottom_percent": {"Pu 5f": 91, "O 2p": 5, "Ba 5d": 1, "Pu 6d": 1, "the rest": 2}, "shares_of_the_highest_filled_state_percent": {"Pu 5f": 67, "O 2p": 30, "the rest": 3}, "shares_of_the_lowest_empty_state_percent": {"Pu 5f": 96, "Ba 5d": 3, "the rest": 1}, "other_spins_edge_below_the_valence_band_top_eV": 1.48, "other_spins_edge_above_the_conduction_band_bottom_eV": 1.14, "top_and_bottom_have_opposite_spins": false}, "ground_state": {"method": "r²SCAN+U", "program": "dft", "energy_above_hull_meV_per_atom": 0, "magnetic_order": "ferromagnetic"}, "notes_on_the_results": {"notes": ["The highest energy at which Ba 5p holds most of the states is −11.88 eV, and the next band begins 7.20 eV above that.", "The remaining notes are on the crystal's structure and ground state.", "The ground state's moments on plutonium are the spins alone, without the orbital moments that spin–orbit coupling brings. The real moments on plutonium, and their order, may be quite different, or they may vanish.", "The electrons with a U may settle in several states, and this is the lowest that a search found in this cell."]}, "run_times": {"this_property": ["r²SCAN+U single point with density of states, 2 runs (20 atoms, 48 k-points, 567-point k-mesh for the density of states, spin-polarised): 88 to 92 s each on 16 vCPUs (AMD EPYC).", "Of these, the runs added for the analysis of the shells (methods run: r²SCAN+U) used 23 vCPU-minutes.", "Of these, the runs added for the analysis of the band edges (methods run: r²SCAN+U) used 25 vCPU-minutes.", "A calculation may also rest on runs that weren't added for it."]}}